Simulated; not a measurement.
{"formula": "Re3B", "space_group": "Cmcm", "property": "relaxed structure and ground state", "method": {"name": "r²SCAN+D4", "program": "dft", "in_general": "The crystal is relaxed with density functional theory in a plane-wave PAW code, using r²SCAN+D4, with spin. That is r²SCAN, a meta-GGA functional, with the D4 correction for dispersion forces. DFT starts from a learned potential's guess (PET-MAD or PET-OMat) where that lies near the starting structure, and from the starting structure too where the guess goes far. A few collinear magnetic orders are tried wherever a moment survives, and the relaxation keeps the starting symmetry unless such an order lowers it. All this is at 0 K, for perfectly ordered crystals, without zero-point energy, spin–orbit coupling or a Hubbard U. D4 adds an attraction between pairs of atoms, whose strength goes by their elements, their numbers of neighbours and their estimated charges, and a term for triples. For many elements the pairs' strength can change abruptly with the number of neighbours, which put steps of up to 40 meV per atom in the energies of their measured crystals as we scaled the cells. Such steps turned up with Be, Na, Mg, K, Ca, Cr, Mn, Fe, Co, Ni, Rb, Sr, Tc, Ru, Pd, In, Sn, Cs, Ba, Eu, Re, Os, Tl and Pb, though seldom with some of them. Smaller ones, of up to about 7 meV per atom, also turned up with some of the other elements, most often Mo and W.", "caveats": ["This is the usual orthorhombic Re₃B. A monoclinic form has been made under high pressure, of which we have no coordinates."]}, "notes": ["The dispersion term of r²SCAN+D4 can change abruptly with an atom's number of neighbours. As we scaled measured crystals' cells, this put steps of up to 10 meV per atom in the energies of some with Re. We didn't check this crystal or its elements' references for such a step. One could make its cell and energy wrong."], "values": {"volume_Å3_per_atom": 12.25, "density_g_per_cm3": 19.3, "formation_energy_eV_per_atom": -0.237, "band_gap_eV": 0.0, "magnetic_order": "none"}, "structure": {"cell": {"a": 2.892, "b": 9.324, "c": 7.265}, "sites": [["Re", "4c", 0, 0.0753, 0.25], ["Re", "8f", 0, 0.3665, 0.0645], ["B", "4c", 0, 0.7542, 0.25]], "relaxed_in": "r²SCAN+D4", "starting_structure": "a measured one from the Crystallography Open Database", "before_relaxation": {"space_group": "Cmcm", "cell": {"a": 2.89, "b": 9.313, "c": 7.258}, "sites": [["Re", "4c", 0, 0.0738, 0.25], ["Re", "8f", 0, 0.3655, 0.062], ["B", "4c", 0, 0.756, 0.25]]}}, "measured": ["Measured at an unlisted temperature: a = 2.890 Å, b = 9.313 Å and c = 7.258 Å (Acta Chemica Scandinavica, 1960; COD 1511311). The relaxed volume is 0.3% larger. In the measured cell, the relaxed fractional coordinates put every atom within 0.02 Å of its measured place."], "notes_on_the_results": {"notes": ["Relaxed Re₃B: space group Cmcm, 8 atoms in the primitive cell, 12.25 Å³ per atom, 19.30 g/cm³", "Neighbours: Re1 has 2 B at 2.21 Å (82° apart) and 12 Re at 2.76 to 3.03 Å. Re2 has 3 B (2 at 2.24 and 1 at 2.55 Å, the nearest two 81° apart) and 11 Re at 2.66 to 3.03 Å. B has 8 Re (2 at 2.21, 4 at 2.24 and 2 at 2.55 Å).", "Formation energy: −0.237 eV per atom, from hcp Re (space group P6_3/mmc) and α-rhombohedral B (space group R-3m).", "Magnetism: no moments. No lower state came from starting with parallel spins.", "Band gap (r²SCAN+D4): none, so it is a metal. The density of states at the Fermi level, averaged over about 0.1 eV, is 0.54 per eV per atom."]}, "run_times": {"this_calculation": ["r²SCAN+D4 single point, 5 runs (8 atoms): from 8 s (320 k-points, light settings) to 18 s (864 k-points) on 4 vCPUs (Intel Xeon), summing to 65 s.", "r²SCAN+D4 relaxation, 2 runs (8 atoms): 4 s (432 k-points, 6 steps) and 5 s (864 k-points, 4 steps) on 16 vCPUs (AMD EPYC).", "r²SCAN+D4 single point with band energies (8 atoms, 432 k-points, bands at 396 k-points): 6 s on 16 vCPUs (AMD EPYC).", "Together these used 8.3 vCPU-minutes."]}}